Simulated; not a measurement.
{"formula": "Mg3Ni3MnO8", "space_group": "R-3m", "property": "phonon spectrum", "method": {"name": "harmonic phonons by finite displacements in r²SCAN+U", "program": "The DFT code for the forces and phonopy 4.13 for the interpolation, with our own scripts for the force constants and sums", "known_error": "In our tests of r²SCAN on magnetic insulators, mostly with a U, the highest optical frequency at Γ, without any longitudinal shift, was typically 1% from the measured one and at worst 35% (17 crystals), and the entropy, which lacks the spins' part, up to 22% too low (4)."}, "notes": ["The force constants are from frozen waves at 4 distinct wavevectors, on a superlattice that is at least 11 Å across.", "The LO–TO splitting is from Born charges and ε∞ found by perturbation theory with PBEsol+U, on the crystal as relaxed in PBEsol+U, with a U of 3.9 eV on Mn and 6.2 eV on Ni, so the longitudinal modes and the highest frequency are less sure than the rest.", "The optical frequencies at Γ are without the shift of the longitudinal modes.", "The sums over the modes are given whether or not the crystal survives to each temperature, and leave out anharmonicity, thermal expansion and the spins' part.", "The forces are those of its calculated ferrimagnetic order at 0 K.", "An instability between the calculated wavevectors could be missed, as could a weak one to a uniform strain.", "The Debye temperature is that of a Debye spectrum with the same mean frequency, and can lie far from the usual one, which rests on the sound waves.", "The dispersion's lines are in the reciprocal axes of the conventional cell, and run from Γ up to the wave that doubles the primitive cell. A point with * is interpolated, which is least sure for the lowest branches, and can make a real mode imaginary. At ζ = 0 the longitudinal modes have their shift for that direction.", "Wavevectors q are in the reciprocal axes of the conventional cell.", "The remaining notes are on the crystal's structure and ground state.", "In our tests on oxides, the gap in r²SCAN with a U missed measured ones by 0.5 eV on average, and was about as often too wide as too narrow.", "r²SCAN+U can choose the wrong magnetic order, or give one to a crystal that really has none."], "caution": "The crystal's structure or ground state is in some doubt; see the notes after the results.", "values": {"has_imaginary_modes": false, "highest_frequency_cm-1": 689, "optical_frequencies_at_gamma_cm-1": [163, 183, 183, 214, 214, 224, 229, 229, 261, 261, 295, 303, 303, 324, 328, 352, 352, 356, 379, 387, 387, 406, 406, 422, 446, 446, 455, 455, 470, 473, 475, 475, 512, 527, 527, 565, 565, 577, 578, 581, 581, 608], "highest_longitudinal_frequency_at_gamma_cm-1": 674, "frequencies_at_zone_boundary_cm-1": {"q = (1/2, 0, 1/2)": [122, 122, 159, 172, 190, 194, 206, 216, 218, 235, 239, 265, 289, 296, 299, 311, 338, 350, 352, 374, 376, 382, 391, 406, 406, 416, 428, 437, 444, 449, 454, 467, 475, 495, 497, 514, 518, 536, 552, 552, 553, 569, 595, 635, 665], "q = (0, 1/2, 1)": [136, 145, 164, 167, 195, 219, 219, 220, 223, 236, 258, 263, 265, 293, 295, 301, 340, 342, 366, 371, 371, 388, 393, 398, 401, 418, 456, 457, 460, 465, 466, 470, 481, 489, 503, 511, 514, 515, 516, 569, 574, 593, 593, 609, 609], "q = (0, 0, 3/2)": [142, 142, 154, 154, 158, 230, 230, 238, 238, 240, 240, 245, 248, 290, 292, 294, 294, 299, 374, 374, 379, 396, 396, 422, 422, 426, 429, 429, 440, 456, 460, 468, 468, 498, 498, 520, 520, 544, 544, 547, 569, 569, 581, 608, 689]}, "dispersion_cm-1": {"(ζ, 0, 0)": {"ζ = 0": [0, 0, 0, 163, 183, 183, 214, 214, 224, 229, 231, 261, 261, 295, 303, 305, 324, 328, 352, 352, 356, 379, 387, 387, 406, 422, 429, 446, 454, 455, 470, 473, 475, 475, 512, 522, 527, 538, 565, 577, 578, 581, 581, 608, 660], "ζ = 3/4*": [122, 129, 163, 177, 188, 206, 213, 217, 224, 227, 238, 254, 265, 297, 300, 306, 312, 324, 373, 375, 382, 392, 395, 406, 411, 421, 429, 433, 449, 454, 457, 466, 489, 493, 506, 510, 520, 529, 538, 548, 566, 572, 604, 617, 660], "ζ = 3/2": [136, 145, 164, 167, 195, 219, 219, 220, 223, 236, 258, 263, 265, 293, 295, 301, 340, 342, 366, 371, 371, 388, 393, 398, 401, 418, 456, 457, 460, 465, 466, 470, 481, 489, 503, 511, 514, 515, 516, 569, 574, 593, 593, 609, 609]}, "(ζ, ζ, 0)": {"ζ = 0": [0, 0, 0, 163, 183, 183, 214, 214, 224, 229, 231, 261, 261, 295, 303, 305, 324, 328, 352, 352, 356, 379, 387, 387, 406, 422, 429, 446, 454, 455, 470, 473, 475, 475, 512, 522, 527, 538, 565, 577, 578, 581, 581, 608, 660], "ζ = 1/3*": [143, 148, 163, 172, 179, 202, 213, 216, 233, 234, 251, 257, 288, 291, 297, 300, 339, 340, 378, 380, 381, 389, 392, 393, 405, 417, 425, 439, 451, 454, 459, 471, 490, 498, 505, 512, 521, 523, 526, 542, 571, 577, 612, 612, 637], "ζ = 1/2": [136, 145, 164, 167, 195, 219, 219, 220, 223, 236, 258, 263, 265, 293, 295, 301, 340, 342, 366, 371, 371, 388, 393, 398, 401, 418, 456, 457, 460, 465, 466, 470, 481, 489, 503, 511, 514, 515, 516, 569, 574, 593, 593, 609, 609]}, "(0, 0, ζ)": {"ζ = 0": [0, 0, 0, 163, 183, 183, 214, 214, 225, 229, 229, 261, 261, 295, 303, 303, 324, 352, 352, 354, 356, 379, 387, 387, 406, 406, 446, 446, 454, 455, 455, 470, 475, 475, 493, 527, 527, 539, 565, 565, 578, 581, 581, 608, 674], "ζ = 3/4*": [79, 79, 135, 160, 189, 189, 214, 214, 229, 229, 247, 254, 254, 293, 300, 300, 316, 330, 364, 364, 367, 394, 394, 399, 405, 405, 443, 443, 444, 463, 463, 464, 483, 483, 483, 529, 529, 541, 545, 545, 581, 581, 581, 608, 682], "ζ = 3/2": [142, 142, 154, 154, 158, 230, 230, 238, 238, 240, 240, 245, 248, 290, 292, 294, 294, 299, 374, 374, 379, 396, 396, 422, 422, 426, 429, 429, 440, 456, 460, 468, 468, 498, 498, 520, 520, 544, 544, 547, 569, 569, 581, 608, 689]}}, "density_of_states": {"bin_width_cm-1": 40, "percent_of_modes": [0, 0, 1, 4, 7, 11, 6, 8, 4, 12, 9, 11, 10, 8, 5, 4, 2, 0]}, "mean_frequency_cm-1": 381, "mean_frequency_by_element_cm-1": {"Mg": 337, "Ni": 227, "Mn": 361, "O": 458}, "debye_temperature_of_the_mean_frequency_K": 731, "widest_gap_cm-1": 0, "zero_point_energy_meV_per_atom": 70.9, "vibrational_free_energy_meV_per_atom": {"50 K": 71, "100 K": 70, "200 K": 65, "298 K": 52, "600 K": -21, "1000 K": -174}, "vibrational_entropy_J_per_K_mol_atoms": {"50 K": 0.3, "100 K": 2.3, "200 K": 8.8, "298 K": 15.4, "600 K": 30.3, "1000 K": 42.4}, "isochoric_heat_capacity_J_per_K_mol_atoms": {"50 K": 1.1, "100 K": 5.3, "200 K": 14.0, "298 K": 18.7, "600 K": 23.1, "1000 K": 24.2}, "isochoric_specific_heat_at_298_K_J_per_g_K": 0.649, "mean_on_site_force_constant_N_per_m": {"Mg": 177, "Ni": 202, "Mn": 513, "O": 209}, "rms_displacement_along_one_axis_at_298_K_Å": {"Mg": 0.067, "Ni": 0.061, "Mn": 0.051, "O": 0.065}, "rms_displacement_along_one_axis_at_0_K_Å": {"Mg": 0.048, "Ni": 0.038, "Mn": 0.033, "O": 0.051}, "rms_displacement_by_axis_at_298_K_Å": {"Mg": {"c": 0.074, "perpendicular to c": 0.064}, "Ni": {"c": 0.057, "perpendicular to c": 0.063}, "Mn": {"c": 0.051, "perpendicular to c": 0.051}, "O": {"c": 0.065, "perpendicular to c": 0.065}}}, "structure": {"cell": {"a": 5.929, "c": 14.354}, "sites": [["Mg", "9d", 0.5, 0, 0.5], ["Ni", "9e", 0.5, 0, 0], ["Mn", "3b", 0, 0, 0.5], ["O", "6c", 0, 0, 0.2487], ["O", "18h", 0.1525, 0.8475, 0.576]], "relaxed_in": "r²SCAN+U (U = 2.4 eV on Ni and 1.7 eV on Mn)", "starting_structure": "a calculated one from the Materials Project"}, "ground_state": {"method": "r²SCAN+U", "program": "dft", "energy_above_hull_meV_per_atom": 7, "magnetic_order": "ferrimagnetic"}, "notes_on_the_results": {"notes": ["The zone's boundary is listed only where a wave doubles the cell. The softest mode there has 60% of its kinetic energy on Ni, 21% on O and 13% on Mn, and moves the atoms mostly perpendicular to c. Ni moves furthest.", "The spectrum has no gap wider than 6 cm⁻¹.", "The remaining notes are on the crystal's structure and ground state.", "In rougher runs, whose k-points may differ, another magnetic order lies only 1.6 meV per Ni or Mn atom above the one that is given, and has a gap in r²SCAN+U that is about 0.3 eV wider."]}, "run_times": {"this_property": ["r²SCAN+U single point (15 atoms, 6×6×6 k-mesh, spin-polarised): 25 s on 4 vCPUs (AMD EPYC).", "r²SCAN+U single point, 49 runs (spin-polarised): from 27 s (15 atoms, 6×6×6 k-mesh) to 75 s (30 atoms, 108 k-points) on 16 vCPUs (AMD EPYC), summing to 43 min.", "PBEsol+U single point, 2 runs (15 atoms, spin-polarised): 12 s (4×4×4 k-mesh) and 21 s (7×7×7 k-mesh) on 4 vCPUs (AMD EPYC).", "PBEsol+U relaxation (15 atoms, 4×4×4 k-mesh, spin-polarised, 5 steps): 16 s on 4 vCPUs (AMD EPYC).", "PBEsol+U single point with band energies (15 atoms, 7×7×7 k-mesh, bands at 61 k-points, spin-polarised): 12 s on 16 vCPUs (AMD EPYC).", "PBEsol+U single point with band energies, 2 runs (15 atoms, 7×7×7 k-mesh, spin-polarised): 22 s (bands at 15 k-points) and 24 s (bands at 21 k-points) on 4 vCPUs (AMD EPYC).", "PBEsol+U DFPT permittivity and Born charges with their ground state (15 atoms, 5×5×5 k-mesh, further k-points of its own for the field's response, spin-polarised): 43 s on 16 vCPUs (AMD EPYC).", "phonopy, phonon spectrum and thermal properties from given force constants (15 atoms): 4 s on 4 vCPUs (AMD EPYC).", "phonopy, phonon density of states from given force constants (15 atoms): 3 s on 4 vCPUs (AMD EPYC).", "phonopy, phonon dispersion from given force constants (15 atoms): 2 s on 4 vCPUs (AMD EPYC).", "Together these used 12 vCPU-hours."]}}